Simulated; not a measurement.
{"formula": "Mg8ZnN6", "space_group": "P6_3/mcm", "property": "phonon spectrum", "method": {"name": "harmonic phonons by finite displacements in r²SCAN", "program": "Our DFT code for the forces and phonopy 4.13 for the interpolation, with our own scripts for the force constants and sums", "known_error": "In our tests of r²SCAN, 11 of 136 crystals with a measured structure had an imaginary mode, and in 7 crystals whose lowest mode was at 20i to 73i cm⁻¹, VASP's lay within 9 cm⁻¹ of it."}, "notes": ["The force constants are from frozen waves at 4 distinct wavevectors, on a superlattice that is at least 11 Å across.", "The LO–TO splitting is from Born charges and ε∞ found by perturbation theory in our DFT code with r²SCAN.", "The optical frequencies at Γ are without the shift of the longitudinal modes.", "The zone's boundary is listed only where a wave doubles the cell.", "The dispersion's lines are in the reciprocal axes of the conventional cell, and run from Γ up to the wave that doubles the primitive cell. A point with * is interpolated, which is least sure for the lowest branches, and can make a real mode imaginary. At ζ = 0 the longitudinal modes have their shift for that direction.", "A negative frequency is an imaginary one.", "The remaining notes are on the crystal's structure and ground state.", "The gap in r²SCAN is typically 20 to 30% too narrow, by our tests."], "caution": "Some of these results are doubtful; see the notes after them.", "structure": {"cell": {"a": 5.941, "c": 12.168}, "sites": [["Mg", "4c", "1/3", "2/3", 0.25], ["Mg", "12k", 0.3288, 0, 0.0796], ["Zn", "2a", 0, 0, 0.25], ["N", "2b", 0, 0, 0], ["N", "4d", "1/3", "2/3", 0], ["N", "6g", 0.3304, 0, 0.25]], "relaxed_in": "r²SCAN", "starting_structure": "a calculated one from the Alexandria database"}, "values": {"has_imaginary_modes": null, "highest_frequency_cm-1": 718, "optical_frequencies_at_gamma_cm-1": [-8, 96, 122, 122, 130, 133, 133, 171, 171, 175, 176, 201, 209, 209, 214, 214, 234, 234, 238, 239, 248, 252, 252, 276, 276, 278, 279, 289, 289, 298, 298, 312, 312, 312, 348, 348, 348, 352, 352, 363, 363, 364, 370, 370, 370, 381, 384, 384, 406, 406, 406, 406, 428, 434, 439, 439, 456, 464, 464, 478, 478, 491, 494, 494, 498, 498, 509, 509, 549, 551, 551, 553, 553, 564, 589, 597, 605, 605, 605, 605, 608, 615, 666, 666, 666, 666, 670], "highest_longitudinal_frequency_at_gamma_cm-1": 718, "frequencies_at_zone_boundary_cm-1": {"A": [69, 69, 69, 69, 103, 103, 107, 107, 135, 135, 164, 164, 164, 164, 200, 200, 200, 200, 231, 231, 268, 268, 268, 268, 268, 268, 276, 276, 276, 276, 281, 281, 291, 291, 291, 291, 329, 329, 351, 351, 351, 351, 353, 353, 375, 375, 375, 375, 386, 386, 406, 406, 406, 406, 412, 412, 448, 448, 453, 453, 453, 453, 484, 484, 484, 484, 506, 506, 506, 506, 537, 537, 552, 552, 552, 552, 593, 593, 605, 605, 605, 605, 611, 611, 666, 666, 666, 666, 666, 666], "M": [93, 106, 114, 114, 115, 128, 133, 134, 141, 145, 156, 167, 185, 186, 200, 204, 211, 229, 236, 238, 239, 242, 245, 250, 254, 263, 275, 278, 282, 286, 296, 308, 308, 309, 311, 312, 319, 322, 325, 332, 333, 335, 336, 336, 342, 359, 360, 375, 378, 383, 404, 413, 414, 416, 419, 432, 432, 434, 436, 441, 442, 444, 447, 456, 459, 473, 486, 505, 513, 541, 542, 546, 550, 552, 556, 568, 596, 605, 605, 606, 618, 625, 631, 639, 648, 649, 668, 678, 680, 694], "L": [106, 106, 114, 114, 121, 121, 139, 139, 140, 140, 181, 181, 185, 185, 201, 201, 212, 212, 232, 232, 236, 236, 241, 241, 258, 258, 278, 278, 291, 291, 298, 298, 307, 307, 311, 311, 317, 317, 327, 327, 333, 333, 338, 338, 346, 346, 388, 388, 395, 395, 409, 409, 413, 413, 415, 415, 422, 422, 435, 435, 439, 439, 453, 453, 475, 475, 501, 501, 515, 515, 526, 526, 562, 562, 587, 587, 595, 595, 605, 605, 611, 611, 636, 636, 649, 649, 674, 674, 687, 687]}, "dispersion_cm-1": {"(ζ, 0, 0)": {"ζ = 0": [-8, 0, 0, 0, 96, 122, 122, 130, 133, 133, 171, 171, 175, 176, 201, 209, 211, 214, 214, 234, 234, 238, 239, 248, 252, 252, 276, 276, 278, 279, 289, 289, 298, 298, 312, 313, 314, 348, 348, 348, 352, 353, 363, 363, 364, 370, 370, 370, 381, 384, 384, 406, 406, 406, 428, 434, 439, 439, 456, 463, 464, 478, 478, 482, 491, 494, 494, 498, 498, 509, 518, 549, 551, 551, 553, 553, 564, 589, 597, 605, 605, 605, 608, 615, 653, 666, 666, 666, 670, 718], "ζ = 1/4*": [58, 77, 79, 108, 113, 123, 137, 139, 146, 150, 152, 166, 170, 173, 199, 205, 211, 217, 220, 231, 236, 240, 244, 250, 260, 264, 276, 277, 278, 285, 292, 292, 298, 302, 309, 310, 325, 328, 333, 336, 337, 343, 347, 347, 358, 363, 370, 373, 378, 393, 408, 410, 411, 416, 425, 436, 439, 445, 446, 451, 452, 454, 460, 462, 464, 469, 488, 508, 510, 522, 533, 537, 547, 553, 560, 563, 580, 598, 605, 605, 610, 611, 619, 650, 654, 655, 662, 665, 670, 711], "ζ = 1/2": [93, 106, 114, 114, 115, 128, 133, 134, 141, 145, 156, 167, 185, 186, 200, 204, 211, 229, 236, 238, 239, 242, 245, 250, 254, 263, 275, 278, 282, 286, 296, 308, 308, 309, 311, 312, 319, 322, 325, 332, 333, 335, 336, 336, 342, 359, 360, 375, 378, 383, 404, 413, 414, 416, 419, 432, 432, 434, 436, 441, 442, 444, 447, 456, 459, 473, 486, 505, 513, 541, 542, 546, 550, 552, 556, 568, 596, 605, 605, 606, 618, 625, 631, 639, 648, 649, 668, 678, 680, 694]}, "(ζ, ζ, 0)": {"ζ = 0": [-8, 0, 0, 0, 96, 122, 122, 130, 133, 133, 171, 171, 175, 176, 201, 209, 211, 214, 214, 234, 234, 238, 239, 248, 252, 252, 276, 276, 278, 279, 289, 289, 298, 298, 312, 313, 314, 348, 348, 348, 352, 353, 363, 363, 364, 370, 370, 370, 381, 384, 384, 406, 406, 406, 428, 434, 439, 439, 456, 463, 464, 478, 478, 482, 491, 494, 494, 498, 498, 509, 518, 549, 551, 551, 553, 553, 564, 589, 597, 605, 605, 605, 608, 615, 653, 666, 666, 666, 670, 718], "ζ = 1/3*": [96, 96, 103, 120, 120, 124, 130, 130, 138, 140, 140, 187, 197, 197, 208, 210, 210, 213, 220, 220, 232, 232, 233, 272, 278, 278, 279, 282, 282, 282, 293, 293, 296, 296, 302, 319, 319, 327, 337, 337, 337, 341, 348, 348, 359, 359, 366, 377, 377, 380, 390, 410, 410, 416, 425, 425, 426, 426, 431, 431, 443, 443, 448, 448, 454, 468, 494, 509, 509, 543, 548, 548, 549, 549, 551, 596, 596, 602, 602, 605, 611, 611, 648, 649, 658, 658, 670, 670, 673, 685], "ζ = 1/2": [93, 106, 114, 114, 115, 128, 133, 134, 141, 145, 156, 167, 185, 186, 200, 204, 211, 229, 236, 238, 239, 242, 245, 250, 254, 263, 275, 278, 282, 286, 296, 308, 308, 309, 311, 312, 319, 322, 325, 332, 333, 335, 336, 336, 342, 359, 360, 375, 378, 383, 404, 413, 414, 416, 419, 432, 432, 434, 436, 441, 442, 444, 447, 456, 459, 473, 486, 505, 513, 541, 542, 546, 550, 552, 556, 568, 596, 605, 605, 606, 618, 625, 631, 639, 648, 649, 668, 678, 680, 694]}, "(0, 0, ζ)": {"ζ = 0": [-8, 0, 0, 0, 102, 122, 122, 130, 133, 133, 171, 171, 176, 201, 209, 209, 214, 214, 227, 234, 234, 238, 239, 248, 252, 252, 276, 276, 278, 289, 289, 297, 298, 298, 312, 313, 313, 348, 348, 348, 352, 352, 363, 363, 364, 370, 370, 373, 381, 384, 384, 406, 406, 406, 406, 428, 434, 439, 439, 464, 464, 478, 478, 491, 494, 494, 498, 498, 506, 509, 509, 549, 551, 551, 553, 553, 589, 597, 605, 605, 605, 605, 608, 615, 662, 666, 666, 666, 666, 670], "ζ = 1/4*": [35, 35, 54, 58, 100, 100, 110, 124, 150, 150, 152, 170, 170, 176, 205, 205, 205, 205, 228, 236, 249, 249, 252, 258, 258, 263, 275, 275, 276, 289, 289, 293, 295, 295, 301, 301, 316, 347, 347, 349, 349, 359, 359, 361, 363, 363, 377, 382, 383, 383, 395, 406, 406, 406, 406, 423, 436, 443, 443, 461, 461, 471, 479, 479, 489, 489, 502, 502, 508, 508, 522, 546, 551, 551, 553, 553, 590, 596, 605, 605, 605, 605, 609, 614, 663, 666, 666, 666, 666, 669], "ζ = 1/2": [69, 69, 69, 69, 103, 103, 107, 107, 135, 135, 164, 164, 164, 164, 200, 200, 200, 200, 231, 231, 268, 268, 268, 268, 268, 268, 276, 276, 276, 276, 281, 281, 291, 291, 291, 291, 329, 329, 351, 351, 351, 351, 353, 353, 375, 375, 375, 375, 386, 386, 406, 406, 406, 406, 412, 412, 448, 448, 453, 453, 453, 453, 484, 484, 484, 484, 506, 506, 506, 506, 537, 537, 552, 552, 552, 552, 593, 593, 605, 605, 605, 605, 611, 611, 666, 666, 666, 666, 666, 666]}}, "density_of_states": {"bin_width_cm-1": 40, "percent_of_modes": [0, 1, 5, 6, 5, 8, 7, 9, 10, 6, 9, 8, 4, 4, 5, 6, 6, 2], "percent_imaginary": "<0.1"}, "mean_frequency_cm-1": null, "zero_point_energy_meV_per_atom": null, "vibrational_entropy_J_per_K_mol_atoms": null, "isochoric_heat_capacity_J_per_K_mol_atoms": null}, "ground_state": {"method": "r²SCAN", "program": "our DFT code", "energy_above_hull_meV_per_atom": 51, "magnetic_order": "none"}, "notes_on_the_results": {"notes": ["It isn't settled whether any mode is imaginary. The lowest calculated mode is 8i cm⁻¹ at Γ. That mode's stiffness is within the calculation's noise of zero. It has 88% of its kinetic energy on Mg and 12% on N. Mg moves furthest.", "The sums over the modes don't count as values, since they need every mode to be real, which is in doubt. With every imaginary mode taken as a real one of the same size, the sums over the zone give a mean frequency of 375 cm⁻¹, a zero-point energy of 69.7 meV per atom, and at 298 K an entropy of 16.7 and a heat capacity of 18.8 J/(K·mol of atoms)."]}, "run_times": {"this_property": ["Our DFT code, r²SCAN single point (30 atoms, 144 k-points): 31 s on 4 vCPUs (AMD EPYC).", "Our DFT code, r²SCAN single point, 47 runs: from 36 s (30 atoms, 144 k-points) to 99 s (60 atoms, 72 k-points) on 16 vCPUs (AMD EPYC), summing to 56 min.", "Our DFT code, r²SCAN DFPT permittivity and Born charges with their ground state (30 atoms, 75 k-points, further k-points of its own for the field's response): 51 s on 16 vCPUs (AMD EPYC).", "phonopy, phonon spectrum and thermal properties from given force constants (30 atoms): 8 s on 4 vCPUs (AMD EPYC).", "phonopy, phonon density of states from given force constants (30 atoms): 3 s on 4 vCPUs (AMD EPYC).", "phonopy, phonon dispersion from given force constants (30 atoms): 2 s on 4 vCPUs (AMD EPYC).", "Together these used 15 vCPU-hours."]}}